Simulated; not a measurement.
{"formula": "SrRhSn4", "space_group": "Cmcm", "property": "plasma frequency and Fermi velocity", "method": {"name": "r²SCAN", "program": "The DFT code and BoltzTraP2 26.3.1", "known_error": "In our tests on 28 metals, its plasma frequencies missed the measured ones by 13% in the median and were mostly too high, most of all in the magnets Fe and FeSn, at 1.7 and 2.6 times the measured."}, "notes": ["BoltzTraP2 interpolated the bands from 2261 irreducible k-points. The sums over the Fermi surface are at 300 K, without spin–orbit coupling. The plasma frequency is Drude's, unscreened. All electrons are taken to have one mean free path λ, which isn't calculated. Correlations that make electrons heavier are left out."], "structure": {"cell": {"a": 4.544, "b": 17.831, "c": 7.402}, "sites": [["Sr", "4c", 0, 0.3803, 0.25], ["Rh", "4c", 0, 0.7127, 0.25], ["Sn", "4a", 0, 0, 0], ["Sn", "4c", 0, 0.5668, 0.25], ["Sn", "8f", 0, 0.1904, 0.0407]], "relaxed_in": "r²SCAN", "starting_structure": "a calculated one from the Alexandria database"}, "values": {"plasma_frequency_eV": 4.47, "rms_fermi_velocity_1e5_m_per_s": 7.03, "resistivity_times_mean_free_path_1e-16_ohm_m2": 18.4, "lowest_plasma_frequency_eV": 3.79, "highest_plasma_frequency_eV": 4.82, "resistivity_times_mean_free_path_along_best_axis_1e-16_ohm_m2": 15.6, "resistivity_times_mean_free_path_along_worst_axis_1e-16_ohm_m2": 25.9}, "ground_state": {"method": "r²SCAN", "program": "dft", "energy_above_hull_meV_per_atom": 35, "magnetic_order": "none"}, "notes_on_the_results": {"notes": ["The plasma frequency is 4.82 eV along a, 4.74 along c and 3.79 along b, with a root mean square of 4.47. On their own k-mesh, these sums have 0.39 states per eV and atom at the Fermi level.", "The resistivity times λ is 15.6 × 10⁻¹⁶ Ω m² along c, 16.5 along a and 25.9 along b, with a harmonic mean of 18.4."]}, "run_times": {"this_property": ["r²SCAN single point with band energies, 10 runs (12 atoms, 162 k-points): from 14 s (bands at 70 k-points) to 52 s (bands at 1,131 k-points) on 16 vCPUs (AMD EPYC), summing to 5.4 min.", "BoltzTraP2, band interpolation and Boltzmann transport, 5 runs (12 atoms, 6 bands): from 4 s (70 irreducible k-points) to 37 s (2,261 irreducible k-points) on 4 vCPUs (AMD EPYC), summing to 61 s.", "Together these used 90 vCPU-minutes."]}}